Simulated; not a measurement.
{"formula": "TaNbB4", "space_group": "Immm", "property": "relaxed structure and formation energy", "method": {"name": "r²SCAN", "program": "dft", "known_error": "On alloys and other crystals with few anions or none in our tests, it missed measured formation enthalpies by 0.05 eV per atom and volumes by 1.5% on average. Its competing phases and elements may have used any of our builds. Put on one zero, their energies agreed within 0.13 meV per atom in nine of ten, but about one magnetic run in fifty ended in another state."}, "notes": ["A learned potential took the relaxation's first steps, and DFT finished it. No distortion of lower symmetry was looked for, except any that an order of spins or orbitals brings, so the crystal may be unstable against one.", "The values with spin–orbit coupling rest on a further run, with no atom moved. All the others leave it out.", "The hull is built from a list of measured and predicted phases of these elements, in the same method. Most of those were relaxed by a learned potential and then loosely by DFT, which in a few left the potential's cell as it was.", "In our tests the cohesive energies of 22 transition metals missed by 0.4 eV per atom on average, and a compound carries its elements' errors in proportion.", "The states at the Fermi level are averaged over about 0.1 eV.", "The formation energy is relative to bcc Ta, bcc Nb and α-rhombohedral B.", "Our list of phases has no other structure of this formula, so none was compared."], "structure": {"cell": {"a": 3.097, "b": 5.363, "c": 6.627}, "sites": [["Ta", "2a", 0, 0, 0], ["Nb", "2c", 0.5, 0.5, 0], ["B", "8l", 0, 0.3333, 0.2503]], "relaxed_in": "r²SCAN", "before_relaxation": {"source": "a calculated one from the Alexandria database", "space_group": "Immm", "cell": {"a": 3.119, "b": 5.4, "c": 6.63}, "sites": [["Ta", "2a", 0, 0, 0], ["Nb", "2c", 0.5, 0.5, 0], ["B", "8l", 0, 0.3327, 0.2504]]}}, "values": {"formation_energy_eV_per_atom": -0.722, "energy_above_hull_meV_per_atom": 32, "cohesive_energy_eV_per_atom": 7.25, "band_gap_eV": 0.0, "states_at_fermi_level_per_eV_per_atom": 0.32, "unenhanced_sommerfeld_coefficient_mJ_per_K2_per_mol_of_atoms": 0.77, "density_g_per_cm3": 9.57, "volume_Å3_per_atom": 9.17, "magnetic_order": "none", "formation_energy_with_spin_orbit_eV_per_atom": -0.718, "band_gap_with_spin_orbit_eV": 0.0, "states_at_fermi_level_with_spin_orbit_per_eV_per_atom": 0.33, "dimensions_of_bonding": 3, "is_polar": false, "nearest_neighbours_Å": {"B–B": 1.79, "Nb–B": 2.44, "Ta–B": 2.44}, "neighbours": {"Ta": "12 B at 2.44 Å, 6 Nb (4 at 3.10 and 2 at 3.31 Å) and 2 Ta at 3.10 Å", "Nb": "12 B at 2.44 Å, 6 Ta (4 at 3.10 and 2 at 3.31 Å) and 2 Nb at 3.10 Å", "B": "3 B at 1.79 Å, 3 Nb at 2.44 Å and 3 Ta at 2.44 Å"}, "lowest_mixture_of_other_formulas": [{"formula": "TaNbB3", "space_group": "Cmcm", "share_of_atoms": 0.37, "formation_energy_eV_per_atom": -0.821, "structure_is_from": "OQMD"}, {"formula": "Nb5B12", "space_group": "R-3m", "share_of_atoms": 0.315, "formation_energy_eV_per_atom": -0.719, "structure_is_from": "our own calculations"}, {"formula": "Ta5B12", "space_group": "R-3m", "share_of_atoms": 0.315, "formation_energy_eV_per_atom": -0.711, "structure_is_from": "our own calculations"}], "energy_above_that_mixture_meV_per_atom": 32}, "notes_on_the_results": {"notes": ["The relaxed crystal is itself among the listed phases, one from Alexandria.", "No lower state came from starting with parallel or opposed spins."]}, "run_times": {"relaxation_and_ground_state": ["The learned potential PET-MAD, first guess at the structure, which DFT may not use (6 atoms): 9 s on 4 vCPUs (Intel Xeon).", "r²SCAN single point, 8 runs: from 6 s (6 atoms, 576 k-points, light settings) to 17 s (12 atoms, 288 k-points, spin-polarised, light settings) on 4 vCPUs (AMD EPYC), summing to 86 s.", "r²SCAN single point, 3 runs (12 atoms, spin-polarised, light settings): from 7 s (288 k-points) to 10 s (320 k-points) on 16 vCPUs (AMD EPYC), summing to 25 s.", "r²SCAN relaxation (6 atoms, 720 k-points, 5 steps): 16 s on 4 vCPUs (AMD EPYC).", "r²SCAN relaxation (6 atoms, 1,728 k-points, 5 steps): 8 s on 16 vCPUs (AMD EPYC).", "r²SCAN single point with band energies (6 atoms, 864 k-points, bands at 597 k-points): 7 s on 16 vCPUs (AMD EPYC).", "r²SCAN single point with density of states (6 atoms, 360 k-points, 2,880-point k-mesh for the density of states): 15 s on 4 vCPUs (AMD EPYC).", "r²SCAN+SOC single point with density of states (6 atoms, 360 k-points, 2,880-point k-mesh for the density of states): 16 s on 16 vCPUs (AMD EPYC).", "Together these used 23 vCPU-minutes."]}}